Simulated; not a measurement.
{"series": "Loss of OEt from MMe(OEt) as a radical, in the gas", "what_changes": "the central atom, M", "about": "These values are gathered from the members' own records, and the series may have further members that aren't given here. A pair of members is compared in the methods that have both. The methods disagree on it if two put it in opposite orders, each by more than any stated margin, and it's otherwise too close to tell if one is within that margin. Signs are counted likewise. A percentage is null where the mean size is within the margin. Agreement between methods doesn't show that they're right.", "quantities": [{"quantity": "the reaction's enthalpy at 298 K, in kJ/mol", "methods_and_checks": ["Single points, in Gaussian bases, on PBE0-D3(BJ) structures, with shared vibrational and spin–orbit terms. CCSD(T) is in a triple-zeta basis, with MP2's correction to quadruple zeta. A member may never have been made. The check that follows covers only the members that are marked as within it. On 36 measured main-group bond enthalpies (nearly all to H, halogens or alkyls, and none of them to Ga or In), ωB97M-V is off by a mean of 10 kJ/mol (3.1%), and passes the marks that were set beforehand."], "members": [{"member": "ZnMe(OEt)", "note": "ωB97M-V's reaction energy is 25 kJ/mol below CCSD(T)'s 400 (both electronic), so the main value is unsure.", "ωB97M-V": 358.9, "PBE0-D3(BJ)": 341.5, "r²SCAN-D4": 344.4, "ωB97M(2)": 371.4, "CCSD(T)": 384.0}, {"member": "SeMe(OEt)", "ωB97M-V": 214.2, "PBE0-D3(BJ)": 207.2, "r²SCAN-D4": 202.6, "ωB97M(2)": 229.0, "CCSD(T)": 226.2}], "agreement": {"margin": 4.0, "all methods": {"on_each_member's_sign": {"agree": 2, "disagree": 0}, "on_each_pair's_order": {"agree": 1, "disagree": 0}}, "PBE0-D3(BJ) against ωB97M-V": {"on_each_member's_sign": {"agree": 2, "disagree": 0}, "on_each_pair's_order": {"agree": 1, "disagree": 0}, "mean_difference": -12.2, "mean_absolute_difference_as_percent_of_the_mean_size": 4.3, "mean_absolute_difference_in_changes_between_members_as_percent_of_their_mean_size": 7.2}, "r²SCAN-D4 against ωB97M-V": {"on_each_member's_sign": {"agree": 2, "disagree": 0}, "on_each_pair's_order": {"agree": 1, "disagree": 0}, "mean_difference": -13.0, "mean_absolute_difference_as_percent_of_the_mean_size": 4.6, "mean_absolute_difference_in_changes_between_members_as_percent_of_their_mean_size": 2.0}, "ωB97M(2) against ωB97M-V": {"on_each_member's_sign": {"agree": 2, "disagree": 0}, "on_each_pair's_order": {"agree": 1, "disagree": 0}, "mean_difference": 13.7, "mean_absolute_difference_as_percent_of_the_mean_size": 4.8, "mean_absolute_difference_in_changes_between_members_as_percent_of_their_mean_size": 1.6}, "CCSD(T) against ωB97M-V": {"on_each_member's_sign": {"agree": 2, "disagree": 0}, "on_each_pair's_order": {"agree": 1, "disagree": 0}, "mean_difference": 18.6, "mean_absolute_difference_as_percent_of_the_mean_size": 6.5, "mean_absolute_difference_in_changes_between_members_as_percent_of_their_mean_size": 9.1}}}, {"quantity": "the length of the bond that breaks, in Å", "methods_and_checks": ["Relaxed in PBE0-D3(BJ), in the DFT code. On 33 measured gas-phase bond lengths, PBE0-D3(BJ) is off by a mean of 0.009 Å (0.5%), and passes the marks that were set beforehand."], "members": [{"member": "ZnMe(OEt)", "PBE0-D3(BJ)": 1.768}, {"member": "SeMe(OEt)", "PBE0-D3(BJ)": 1.796}]}]}